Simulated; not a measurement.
{"formula": "Th(SeO3)(SeO4)", "space_group": "P2_1/c", "property": "Bader charges", "method": {"name": "r²SCAN, with Bader's analysis of the density", "program": "our DFT code", "known_error": "In our tests on over 100 crystals, our DFT code's and VASP's mean charges of an element differed by 0.01 e in the median, and by about 0.3 e at most, in perchlorates, where our DFT code's match a calculation with all the electrons."}, "notes": ["Sites are numbered by element in the order of the structure's list, and are given only where an element's atoms differ by 0.05 e or more.", "A Bader charge is not an oxidation state: in a salt it's usually smaller, and in an alloy it also counts how the atoms share the space.", "Our own script averages the atoms' charges, and gives any maximum of the density on a bond between two like atoms of a non-metal or metalloid to those atoms.", "The values leave out spin–orbit coupling.", "The remaining notes are on the crystal's structure and ground state.", "The gap in r²SCAN is typically 20 to 30% too narrow, by our tests."], "values": {"mean_charges_e": {"Th": 2.97, "Se": 2.59, "O": -1.16}, "charges_of_unlike_sites_e": {"Se1": 3.05, "Se2": 2.13, "O1": -1.16, "O2": -1.15, "O3": -1.2, "O4": -1.14, "O5": -1.16, "O6": -1.16, "O7": -1.18}, "mean_basin_volumes_Å3": {"Th": 17.0, "Se": 12.1, "O": 14.8}}, "structure": {"cell": {"a": 7.087, "b": 9.556, "c": 9.084, "beta": 103.36}, "sites": [["Th", "4e", 0.2083, 0.0399, 0.3655], ["Se", "4e", 0.1213, 0.6815, 0.5183], ["Se", "4e", 0.3283, 0.0949, 0.7483], ["O", "4e", 0.0449, 0.585, 0.3679], ["O", "4e", 0.0568, 0.2349, 0.9072], ["O", "4e", 0.1058, 0.0598, 0.6262], ["O", "4e", 0.252, 0.691, 0.9748], ["O", "4e", 0.269, 0.5885, 0.6483], ["O", "4e", 0.3367, 0.2286, 0.2554], ["O", "4e", 0.4495, 0.061, 0.6082]], "relaxed_in": "r²SCAN", "starting_structure": "a calculated one from the Materials Project"}, "ground_state": {"method": "r²SCAN", "program": "our DFT code", "energy_above_hull_meV_per_atom": 0, "magnetic_order": "none"}, "notes_on_the_results": {"notes": ["The basins leave out 3% of the cell, where the density is under 0.001 electrons per bohr³."]}, "run_times": {"this_property": ["Our DFT code, r²SCAN single point with Bader charges (40 atoms, 72 k-points): 40 s on 16 vCPUs (AMD EPYC)."]}}